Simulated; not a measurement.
{"formula": "NiSi3P4", "space_group": "I-42m", "property": "piezoelectric response", "method": {"name": "r²SCAN, from the Berry phases and stresses of strained cells, the Born charges and the vibrations at Γ, at 0 K", "program": "dft", "known_error": "In our tests of r²SCAN on three crystals like wurtzite, d₃₃ was 2 to 20% from the measured one, and a soft crystal's coefficients, or those whose electrons' and atoms' parts largely cancel, can be much further off."}, "notes": ["The coefficients are the independent ones of one domain, in Voigt's notation, with x along a and y in the plane of a and b. e is for a held strain, and d for a free crystal."], "caution": "The crystal's structure or ground state is in some doubt; see the notes after the results.", "values": {"largest_longitudinal_e_C_per_m2": 0.69, "largest_longitudinal_d_pC_per_N": 3.9, "largest_shear_d_pC_per_N": 7.3, "size_of_hydrostatic_d_pC_per_N": 0.0, "largest_longitudinal_g_mV_m_per_N": 23.2, "largest_thickness_coupling_k2_percent": 1.2, "largest_shear_thickness_coupling_k2_percent": 2.5, "largest_clamped_film_e31f_C_per_m2": 0.64, "largest_harvesting_figure_GPa": 2.4, "e_C_per_m2": {"e14": -0.58, "e36": -0.64}, "d_pC_per_N": {"d14": -6.6, "d36": -7.3}, "elastic_constants_GPa": {"C11": 183, "C12": 81.6, "C13": 82.6, "C33": 186, "C44": 87.9, "C66": 87.1}}, "structure": {"cell": {"a": 5.17, "c": 10.368}, "sites": [["Ni", "2a", 0, 0, 0], ["Si", "2b", 0, 0, 0.5], ["Si", "4d", 0, 0.5, 0.25], ["P", "8i", 0.2412, 0.2412, 0.1186]], "relaxed_in": "r²SCAN", "starting_structure": "a measured one from the Crystallography Open Database"}, "ground_state": {"method": "r²SCAN", "program": "dft", "energy_above_hull_meV_per_atom": 0, "magnetic_order": "none"}, "notes_on_the_results": {"notes": ["The longitudinal e is largest in size along (x, y, z) = (0.58, 0.58, 0.58), at −0.69 C/m². Of that, −0.81 comes from the electrons with the atoms held, and +0.12 from the atoms' shifts, to which the vibration at 501 cm⁻¹ (53% Si and 46% P, by kinetic energy) gives +0.27.", "A plate's most nearly longitudinal thickness vibration has a coupling k² of up to 1.2%, with the plate's normal along (x, y, z) = (0.58, 0.58, 0.57). Along it, the static permittivity with the cell held is 18.7, and the stiffness against stretching is 233 GPa. A shear thickness vibration's k² is up to 2.5%, with the normal along (x, y, z) = (0.71, 0.00, 0.70).", "In a film that its substrate holds in the plane, the transverse coefficient e₃₁,f, which is the charge on its faces for a stretch in the plane, is up to 0.64 C/m² in size, with the film's normal along c. The harvesting figure e₃₁,f²/ε is up to 2.4 GPa, with the normal along c, where the film's relative permittivity is 19.2.", "In size, the largest longitudinal d is 3.9 pC/N, along (x, y, z) = (0.58, 0.58, 0.58). The largest voltage coefficient g of a plate with electrodes on its faces, which is d over the free crystal's permittivity, both along its normal, is 23.2 mV m/N, along (x, y, z) = (0.58, 0.58, 0.57). The largest shear coefficient of any cut is 7.3 pC/N in size, with the field along c, and the shear in the plane normal to the field. The crystal isn't polar, so an equal pressure on all sides gives no polarisation.", "The remaining notes are on the crystal's structure and ground state.", "In r²SCAN, a gap as narrow as this crystal's is often half the real one, or less."]}, "run_times": {"this_property": ["r²SCAN DFPT Γ-point phonons, permittivity and Born charges with their ground state (8 atoms, 245 k-points, 384-point k-mesh for the field's response in a reduced basis): 2.0 min on 16 vCPUs (AMD EPYC).", "r²SCAN single point with Berry-phase polarisation, 3 runs (8 atoms, 9×9×9 k-mesh): 19 to 26 s each on 4 vCPUs (AMD EPYC), summing to 71 s.", "r²SCAN single point with Berry-phase polarisation, 2 runs (8 atoms, 9×9×9 k-mesh): 13 to 19 s each on 16 vCPUs.", "Together these used 45 vCPU-minutes."]}}